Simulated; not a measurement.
{"formula": "CaMnN2", "space_group": "Pnma", "property": "magnetic moments under pressure", "method": {"name": "r²SCAN, from cells of slightly less and more volume with the shape and atoms relaxed, at 0 K", "program": "dft", "known_error": "In our tests of r²SCAN on three strongly magnetic metals, the net moment's fall with pressure was within 12% of the measured one in two of them, but three times too small in YFe₂, and in 29 crystals whose d ln m/d ln V was 1 or more, another meta-GGA found no magnetic order in half, and typically differed by a factor of two in the rest."}, "notes": ["The remaining notes are on the crystal's structure and ground state.", "r²SCAN can give a metal moments that are too large, or that the real one lacks, and can choose the wrong order."], "caution": "The crystal's structure or ground state is in some doubt; see the notes after the results.", "values": {"log_moment_slope_with_log_volume": 2.3, "hydrostatic_bulk_modulus_GPa": 93.6}, "structure": {"cell": {"a": 5.586, "b": 3.202, "c": 11.373}, "sites": [["Ca", "4c", 0.0604, 0.25, 0.1605], ["Mn", "4c", 0.38, 0.25, 0.9401], ["N", "4c", 0.2133, 0.25, 0.5182], ["N", "4c", 0.2693, 0.25, 0.8025]], "relaxed_in": "r²SCAN", "starting_structure": "a calculated one from the Alexandria database"}, "ground_state": {"method": "r²SCAN", "program": "dft", "energy_above_hull_meV_per_atom": 104, "magnetic_order": "antiferromagnetic"}, "notes_on_the_results": {"notes": ["With 2% less and more volume (steps of 0.02 in ln V), and the shape and atoms relaxed, in the same magnetic order, the pressure changes by +1.95 and −1.79 GPa, which is a bulk modulus of 93.6 GPa. Each 1% of volume changes a by 0.40%, b by 0.28% and c by 0.31%.", "The integral of the spin density's size, which is 0.59 μB per atom, changes by −4.75% when squeezed and by +4.45% when stretched, so d ln m/d ln V is 2.30.", "The remaining notes are on the crystal's structure and ground state.", "Another structure of this formula, one built by analogy with a form of MgMnN₂, in space group R-3m, lies 86 meV per atom below the crystal.", "Without a U, r²SCAN may turn an insulating nitride with moments into a metal: in our tests HSE06 opened a gap of over 0.3 eV in 12 of 40 such metals."]}, "run_times": {"this_property": ["r²SCAN relaxation in a fixed cell, 6 runs (16 atoms, 462 k-points, spin-polarised): from 43 s (2 steps) to 96 s (6 steps) on 16 vCPUs (AMD EPYC), summing to 6.8 min."]}}